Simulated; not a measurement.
{"formula": "Y2O3", "space_group": "C2/m", "property": "effective masses", "method": {"name": "r²SCAN without spin–orbit coupling or phonons, as the bare bands' conductivity masses, averaged over each edge's carriers at 300 K", "program": "The DFT code and BoltzTraP2 26.3.1"}, "notes": ["A carrier's mass is the harmonic mean over directions.", "The distance to the next band is the least at one k-point, among the states within 0.1 eV of the edge.", "Coordinates of k are in the reciprocal axes of the conventional cell.", "The remaining notes are on the crystal's structure and ground state.", "A real form can lie above another if it is made at high pressure or temperature. DFT can also misrank two forms, as r²SCAN puts rutile above anatase, and hcp Co above bcc.", "The gap in r²SCAN is typically 20 to 30% too narrow, by our tests."], "caution": "Some of these results are doubtful; see the notes after them.", "structure": {"cell": {"a": 13.947, "b": 3.489, "c": 8.613, "beta": 100.2}, "sites": [["Y", "4i", 0.1353, 0, 0.4875], ["Y", "4i", 0.1906, 0, 0.137], ["Y", "4i", 0.4671, 0, 0.1866], ["O", "2a", 0, 0, 0], ["O", "4i", 0.0291, 0, 0.6569], ["O", "4i", 0.2934, 0, 0.3767], ["O", "4i", 0.3254, 0, 0.0302], ["O", "4i", 0.3724, 0, 0.7177]], "relaxed_in": "r²SCAN", "starting_structure": "a calculated one from the Materials Project"}, "values": {"electron_mass_mₑ": 1.3, "electron_masses_by_direction_mₑ": {"at 39° from a": 0.9, "along b": 1.7, "at 39° from the normal to the ab plane": 1.7}, "electron_density_of_states_mass_mₑ": 1.3, "effective_density_of_conduction_states_at_300_K_per_cm3": 3.6e+19, "conduction_bottom_at": "zone-boundary point k = (1, 0, 0)", "distance_to_the_next_conduction_band_eV": 0.63, "hole_mass_mₑ": 3.2, "hole_masses_by_direction_mₑ": {"along b": 2.4, "at 17° from the normal to the bc plane": 2.8, "at 17° from c": 5.9}, "hole_density_of_states_mass_mₑ": 3.8, "effective_density_of_valence_states_at_300_K_per_cm3": 1.9e+20, "valence_top_at": "Γ", "distance_to_the_next_valence_band_eV": 0.0}, "ground_state": {"method": "r²SCAN", "program": "dft", "energy_above_hull_meV_per_atom": 34, "magnetic_order": "none"}, "notes_on_the_results": {"notes": ["The remaining notes are on the crystal's structure and ground state.", "The crystal lies 34 meV per atom above another structure of this formula, a measured one (COD 1513300) in space group Ia-3."], "on_the_method": {"known_error": "We have no test on bands as narrow as its holes', whose masses depend strongly on the functional, and whose real carriers often hop as small polarons, while in our tests the electrons' masses of 12 semiconductors were 8% off HSE06's."}}, "run_times": {"this_property": ["r²SCAN single point with band energies, 5 runs (15 atoms, 60 k-points): from 8 s (bands at 69 k-points) to 23 s (bands at 320 k-points) on 16 vCPUs, summing to 66 s.", "BoltzTraP2, band interpolation and Boltzmann transport (15 atoms, 7 bands, 601 irreducible k-points): 7 s on 4 vCPUs (Intel Xeon).", "Together these used 18 vCPU-minutes."]}}